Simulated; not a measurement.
{"formula": "Cu2MnGeTe2S2", "space_group": "C2", "property": "electric field gradients and quadrupole couplings", "method": {"name": "r²SCAN", "program": "dft", "known_error": "In our tests on 74 crystals, none a known magnet or with a U, 83 quadrupole couplings lay typically 10% from the measured ones, but small ones can be far off, and in four salts with nearly degenerate d orbitals Fe's Mössbauer splittings were mostly 1.6 to 3 times too large."}, "notes": ["The gradients are for atoms at rest. Vzz is the tensor's principal value of largest size. A coupling is the size of eQVzz/h, for the isotope's tabulated quadrupole moment Q (Stone, IAEA, INDC(NDS)-0833, 2021).", "Spin–orbit coupling is left out, which can move the gradients at and beside Te. In our tests it moved some heavy elements' by next to nothing, and Bi's in Bi₂Se₃ by over half.", "The gradients are those of the magnetic state, whose order, uneven filling of the orbitals or slight distortion can give a site a gradient or an asymmetry that the structure's symmetry forbids. Where it makes a site's atoms differ, the largest is given. An NQR line leaves out the hyperfine field of that order, which would split it.", "The remaining notes are on the crystal's structure and ground state.", "r²SCAN can choose the wrong magnetic order, or give one to a crystal that really has none."], "caution": "The crystal's structure or ground state is in some doubt; see the notes after the results.", "structure": {"cell": {"a": 12.451, "b": 5.735, "c": 5.756, "beta": 116.05}, "sites": [["Cu", "4c", 0.2496, 0, 0.3016], ["Mn", "2a", 0, 0.5437, 0], ["Ge", "2b", 0, 0.9681, 0.5], ["Te", "4c", 0.1365, 0.237, 0.8784], ["S", "4c", 0.1272, 0.7549, 0.3899]], "relaxed_in": "r²SCAN", "starting_structure": "a calculated one from the Open Quantum Materials Database"}, "values": {"sites": {"Cu": {"Vzz_1e21_V_per_m2": -2.07, "asymmetry": 0.41, "Vzz_axis": "at 28° to its shortest bond (to S)", "isotope": "63Cu", "quadrupole_coupling_size_MHz": 11.0, "highest_NQR_line_MHz": 5.67}, "Mn": {"Vzz_1e21_V_per_m2": 3.33, "asymmetry": 0.67, "isotope": "55Mn", "quadrupole_coupling_size_MHz": 26.5, "highest_NQR_line_MHz": 7.42}, "Ge": {"Vzz_1e21_V_per_m2": -2.44, "asymmetry": 0.65, "isotope": "73Ge", "quadrupole_coupling_size_MHz": 11.6, "highest_NQR_line_MHz": 1.86}, "Te": {"Vzz_1e21_V_per_m2": 49.2, "asymmetry": 0.04}, "S": {"Vzz_1e21_V_per_m2": 12.0, "asymmetry": 0.08, "isotope": "33S", "quadrupole_coupling_size_MHz": 20.1, "highest_NQR_line_MHz": 10.0}}}, "ground_state": {"method": "r²SCAN", "program": "dft", "energy_above_hull_meV_per_atom": 69, "magnetic_order": "antiferromagnetic"}, "notes_on_the_results": {"notes": ["By Löwdin's projections, Cu's d orbitals hold 9.81 electrons, and dxy + dx²−y² − (dxz + dyz)/2 − dz² is +0.01, with z along the axis of Vzz. These counts move charge from anions to cations, so they compare only between sites with like neighbours, and to about 0.03 electron. A positive imbalance makes Vzz more positive, but uneven p orbitals, which aren't counted, often outweigh it.", "The remaining notes are on the crystal's structure and ground state.", "Without a U, the gap in r²SCAN of a compound with moments on an open d shell can be several times too narrow."]}, "run_times": {"this_property": ["r²SCAN single point with electric field gradients (16 atoms, 128 k-points, spin-polarised): 59 s on 16 vCPUs (AMD EPYC).", "r²SCAN single point (16 atoms, 128 k-points, spin-polarised): 80 s on 16 vCPUs (AMD EPYC).", "Together these used 37 vCPU-minutes."]}}